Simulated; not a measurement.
{"formula": "Sc3VO6", "space_group": "R-3", "property": "Bader charges", "method": {"name": "r²SCAN+U (U = 1 eV on V), with Bader's analysis of the density", "program": "our DFT code", "known_error": "In our tests on over 100 crystals, our DFT code's and VASP's mean charges of an element differed by 0.01 e in the median, and by about 0.3 e at most, in perchlorates, where our DFT code's match a calculation with all the electrons."}, "notes": ["A Bader charge is not an oxidation state: in a salt it's usually smaller, and in an alloy it also counts how the atoms share the space.", "Our own script averages the atoms' charges, and gives any maximum of the density on a bond between two like atoms of a non-metal or metalloid to those atoms.", "The remaining notes are on the crystal's structure and ground state.", "In our tests on oxides, the gap in r²SCAN with a U missed measured ones by 0.5 eV on average, and was about as often too wide as too narrow.", "r²SCAN+U can choose the wrong magnetic order, or give one to a crystal that really has none."], "caution": "The crystal's structure or ground state is in some doubt; see the notes after the results.", "values": {"mean_charges_e": {"Sc": 2.09, "V": 1.95, "O": -1.37}, "mean_basin_volumes_Å3": {"Sc": 8.6, "V": 7.8, "O": 13.5}}, "structure": {"cell": {"a": 8.817, "c": 10.244}, "sites": [["Sc", "18f", 0.0427, 0.2678, 0.2046], ["V", "3a", 0, 0, 0], ["V", "3b", 0, 0, 0.5], ["O", "18f", 0.0243, 0.2101, 0.4002], ["O", "18f", 0.027, 0.1873, 0.8768]], "relaxed_in": "r²SCAN+U (U = 1 eV on V)", "starting_structure": "a calculated one from the Alexandria database"}, "ground_state": {"method": "r²SCAN+U", "program": "our DFT code", "energy_above_hull_meV_per_atom": 3, "magnetic_order": "ferromagnetic", "kind_of_order_is_decided_in_this_method": false}, "notes_on_the_results": {"notes": ["The remaining notes are on the crystal's structure and ground state.", "The magnetic order is undecided, since the lowest states are too close to rank with confidence.", "The gap depends on the order: in r²SCAN+U and on the same k-points, another state, with opposed spins and no net moment, has a gap that is 0.17 eV wider."]}, "run_times": {"this_property": ["Our DFT code, r²SCAN+U single point with Bader charges (20 atoms, 6×6×6 k-mesh, spin-polarised): 21 s on 16 vCPUs (AMD EPYC)."]}}